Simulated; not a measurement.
{"series": "Core levels after adsorption of Me2NNH2 on the metals, nitrides and oxides that meet in selective deposition", "what_changes": "the surface", "about": "These values are gathered from the members' own records, and the series may have further members that aren't given here. A pair of members is compared in the methods that have both. The methods disagree on it if two put it in opposite orders, each by more than any stated margin, and it's otherwise too close to tell if one is within that margin. Signs are counted likewise. A percentage is null where the mean size is within the margin. Agreement between methods doesn't show that they're right.", "quantities": [{"quantity": "shift from free Me2NNH2's N bonded to 2 H and N, in eV", "methods_and_checks": ["Plane-wave PAW DFT in VASP 6.6.1, as the difference of total energies with and without a core hole, corrected on a surface for the hole's periodic images. Each functional takes the same structure, which r²SCAN+rVV10 in our DFT code relaxed, mostly from a learned potential's proposal. Each element's binding energies are tied to one measured line, so the functionals' agreement on their size shows little, and it's their changes between members that test them. The runs have a frozen core, and on our test molecules r²SCAN's 2p shifts of Al, Si, P and S were on average 6 to 7% larger than all-electron PySCF's, by up to 0.6 eV, and some metals' were off by as large a share or more. A small shift whose initial- and final-state parts nearly cancel can be off by a larger one. A member with unlike atoms of an element gives the sort that its note names. Unless the quantity names an element, that atom can be of another element from one member to the next, as the one that binds comes first. Outside metals each face has its own zero, its vacuum level, so a change of binding energy between faces includes that of their potentials, and spectra wouldn't show it as it stands. Members can differ in their site and coverage, and their own records have the known errors."], "members": [{"member": "bare Cu(111)", "note": "1s of N in Me2NNH2, bonded to 2 H and N, and to Cu of the surface; counted from free Me2NNH2's N bonded to 2 H and N; its sort is unchecked against measurements", "r²SCAN": 0.12, "RPBE": -0.1, "PBEsol": 0.1}, {"member": "α-cristobalite SiO₂(101) with 4.9 single silanols per nm²", "note": "1s of N in Me2NNH2 (which has no bond to the surface), bonded to 2 H and N; counted from free Me2NNH2's N bonded to 2 H and N; its sort is unchecked against measurements", "r²SCAN": 0.84, "HSE06": 0.86, "PBEsol": 0.82}], "agreement": {"margin": 0.1, "all methods": {"on_each_member's_sign": {"agree": 1, "disagree": 0, "too_close_to_tell": 1}, "on_each_pair's_order": {"agree": 1, "disagree": 0}}, "PBEsol against r²SCAN": {"on_each_member's_sign": {"agree": 1, "disagree": 0, "too_close_to_tell": 1}, "on_each_pair's_order": {"agree": 1, "disagree": 0}, "mean_difference": -0.02, "mean_absolute_difference_as_percent_of_the_mean_size": 4.2, "mean_absolute_difference_in_changes_between_members_as_percent_of_their_mean_size": 0.0}}}, {"quantity": "shift from free Me2NNH2's C bonded to 3 H and N, in eV", "methods_and_checks": ["Plane-wave PAW DFT in VASP 6.6.1, as the difference of total energies with and without a core hole, corrected on a surface for the hole's periodic images. Each functional takes the same structure, which r²SCAN+rVV10 in our DFT code relaxed, mostly from a learned potential's proposal. Each element's binding energies are tied to one measured line, so the functionals' agreement on their size shows little, and it's their changes between members that test them. The runs have a frozen core, and on our test molecules r²SCAN's 2p shifts of Al, Si, P and S were on average 6 to 7% larger than all-electron PySCF's, by up to 0.6 eV, and some metals' were off by as large a share or more. A small shift whose initial- and final-state parts nearly cancel can be off by a larger one. A member with unlike atoms of an element gives the sort that its note names. Unless the quantity names an element, that atom can be of another element from one member to the next, as the one that binds comes first. Outside metals each face has its own zero, its vacuum level, so a change of binding energy between faces includes that of their potentials, and spectra wouldn't show it as it stands. Members can differ in their site and coverage, and their own records have the known errors."], "members": [{"member": "bare Cu(111)", "note": "1s of C in Me2NNH2, bonded to 3 H and N; counted from free Me2NNH2's C bonded to 3 H and N (the one at 291.46 eV in r²SCAN, 1.45 Å from its heavy neighbour); its own record has a doubt; its sort is unchecked against measurements. With a hole in every cell the work function is under 2 eV, so the species probably draws too many electrons. Of its like atoms that share a line, only the one with the hole gives the shift. They differ in the gas, so a step to another member can include a change of atom.", "r²SCAN": -0.24, "RPBE": -0.46, "PBEsol": -0.31}, {"member": "α-cristobalite SiO₂(101) with 4.9 single silanols per nm²", "note": "1s of C in Me2NNH2 (which has no bond to the surface), bonded to 3 H and N; counted from free Me2NNH2's C bonded to 3 H and N (the mean of 2 such atoms, at 291.36 eV in r²SCAN, which lie from 291.26 to 291.46); its sort is unchecked against measurements", "r²SCAN": 0.56, "HSE06": 0.56, "PBEsol": 0.52}], "agreement": {"margin": 0.1, "all methods": {"on_each_member's_sign": {"agree": 2, "disagree": 0}, "on_each_pair's_order": {"agree": 1, "disagree": 0}}, "PBEsol against r²SCAN": {"on_each_member's_sign": {"agree": 2, "disagree": 0}, "on_each_pair's_order": {"agree": 1, "disagree": 0}, "mean_difference": -0.055, "mean_absolute_difference_as_percent_of_the_mean_size": 13.8, "mean_absolute_difference_in_changes_between_members_as_percent_of_their_mean_size": 3.7}}}, {"quantity": "shift from free Me2NNH2's N bonded to N and 2 C, in eV", "methods_and_checks": ["Plane-wave PAW DFT in VASP 6.6.1, as the difference of total energies with and without a core hole, corrected on a surface for the hole's periodic images. Each functional takes the same structure, which r²SCAN+rVV10 in our DFT code relaxed, mostly from a learned potential's proposal. Each element's binding energies are tied to one measured line, so the functionals' agreement on their size shows little, and it's their changes between members that test them. The runs have a frozen core, and on our test molecules r²SCAN's 2p shifts of Al, Si, P and S were on average 6 to 7% larger than all-electron PySCF's, by up to 0.6 eV, and some metals' were off by as large a share or more. A small shift whose initial- and final-state parts nearly cancel can be off by a larger one. A member with unlike atoms of an element gives the sort that its note names. Unless the quantity names an element, that atom can be of another element from one member to the next, as the one that binds comes first. Outside metals each face has its own zero, its vacuum level, so a change of binding energy between faces includes that of their potentials, and spectra wouldn't show it as it stands. Members can differ in their site and coverage, and their own records have the known errors."], "members": [{"member": "bare Cu(111)", "note": "1s of N in Me2NNH2, bonded to N and 2 C, and to Cu of the surface; counted from free Me2NNH2's N bonded to N and 2 C; its own record has a doubt; its sort is unchecked against measurements. With a hole in every cell the work function is under 2 eV, so the species probably draws too many electrons.", "r²SCAN": 0.4, "RPBE": 0.18, "PBEsol": 0.36}, {"member": "α-cristobalite SiO₂(101) with 4.9 single silanols per nm²", "note": "1s of N in Me2NNH2 (which has no bond to the surface), bonded to N and 2 C; counted from free Me2NNH2's N bonded to N and 2 C; its sort is unchecked against measurements", "r²SCAN": 0.99, "HSE06": 0.97, "PBEsol": 0.98}], "agreement": {"margin": 0.1, "all methods": {"on_each_member's_sign": {"agree": 2, "disagree": 0}, "on_each_pair's_order": {"agree": 1, "disagree": 0}}, "PBEsol against r²SCAN": {"on_each_member's_sign": {"agree": 2, "disagree": 0}, "on_each_pair's_order": {"agree": 1, "disagree": 0}, "mean_difference": -0.025, "mean_absolute_difference_as_percent_of_the_mean_size": 3.6, "mean_absolute_difference_in_changes_between_members_as_percent_of_their_mean_size": 5.1}}}]}